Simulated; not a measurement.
{"formula": "CrSnV3Te8", "space_group": "R3m", "property": "magnetic moments under pressure", "method": {"name": "r²SCAN+rVV10, from cells of slightly less and more volume with the shape and atoms relaxed, at 0 K", "program": "dft", "known_error": "In our tests of r²SCAN on three strongly magnetic metals, the net moment's fall with pressure was within 12% of the measured one in two of them, but three times too small in YFe₂, and in 29 crystals whose d ln m/d ln V was 1 or more, another meta-GGA found no magnetic order in half, and typically differed by a factor of two in the rest."}, "notes": ["The values leave out spin–orbit coupling.", "The remaining notes are on the crystal's structure and ground state.", "r²SCAN+rVV10 can give a metal moments that are too large, or that the real one lacks, and can choose the wrong order."], "values": {"log_moment_slope_with_log_volume": 0.45, "hydrostatic_bulk_modulus_GPa": 43.8}, "structure": {"cell": {"a": 7.912, "c": 20.132}, "sites": [["Cr", "3a", 0, 0, 0], ["Sn", "3a", 0, 0, 0.3695], ["V", "9b", 0.14, 0.86, 0.8373], ["Te", "3a", 0, 0, 0.2293], ["Te", "3a", 0, 0, 0.7451], ["Te", "9b", 0.1497, 0.8503, 0.0939], ["Te", "9b", 0.1719, 0.8281, 0.5891]], "relaxed_in": "r²SCAN+rVV10", "starting_structure": "a calculated one, made by putting other elements into a structure from the Materials Project or the Crystallography Open Database and relaxing it with the learned potential PET-OMat"}, "ground_state": {"method": "r²SCAN+rVV10", "program": "dft", "energy_above_hull_meV_per_atom": 47, "magnetic_order": "ferromagnetic"}, "notes_on_the_results": {"notes": ["With 2% less and more volume (steps of 0.02 in ln V), and the shape and atoms relaxed, in the same magnetic order, the pressure changes by +0.92 and −0.83 GPa, which is a bulk modulus of 43.8 GPa. Each 1% of volume changes a by 0.36% and c by 0.27%.", "The integral of the spin density's size, which is 0.96 μB per atom, changes by −0.90% when squeezed and by +0.89% when stretched, so d ln m/d ln V is 0.45. The net moment changes by −0.011 and +0.011 μB per formula unit."]}, "run_times": {"this_property": ["r²SCAN+rVV10 relaxation in a fixed cell, 5 runs (13 atoms, 320 k-points, spin-polarised): from 27 s (1 step) to 57 s (5 steps) on 16 vCPUs (AMD EPYC), summing to 4.0 min."]}}